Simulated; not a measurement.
{"formula": "Eu7H12Br2", "space_group": "P-6", "property": "Mössbauer parameters", "of": {"nucleus": "151Eu"}, "method": {"name": "r²SCAN", "program": "dft", "known_error": "In our tests its isomer shifts missed 26 measured ones by 1.3 mm/s on average, of a range of 14."}, "notes": ["The parameters are for atoms at rest. Velocities are for the γ ray of 21.54 keV. The coupling is eQVzz, for the ground level's tabulated quadrupole moment Q of +903 mb (Stone, IAEA, INDC(NDS)-0833, 2021). A site's number counts its element's sites in the structure's order.", "The isomer shift is against EuF₃, from the density at the nucleus by a straight line that is fitted to the measured shifts of 26 sites. It spreads the shifts of Eu(II) about half as widely again as they are measured. For Eu(III) it has held only in oxides and a fluoride. Beside Cl and Br, r²SCAN left that ion partly divalent, and its shift 4 mm/s too low. We haven't compared this nucleus's calculated couplings with measured ones.", "Spin–orbit coupling is left out, which can move the gradients at and beside Eu. In our tests it moved some heavy elements' by next to nothing, and Bi's in Bi₂Se₃ by over half.", "The gradients are those of the magnetic state, whose order, uneven filling of the orbitals or slight distortion can give a site a gradient or an asymmetry that the structure's symmetry forbids.", "The remaining notes are on the crystal's structure and ground state.", "r²SCAN can make the volume of a compound of divalent Eu 5% too small.", "r²SCAN puts europium's filled 4f states too high, so the real gap may be much wider than r²SCAN's.", "r²SCAN can choose the wrong magnetic order, or give one to a crystal that really has none."], "values": {"sites": {"Eu1": {"isomer_shift_mm_per_s": -10.1, "quadrupole_coupling_mm_per_s": 7.89, "Vzz_1e21_V_per_m2": 6.28, "asymmetry": 0, "Vzz_axis": "along c"}, "Eu2": {"isomer_shift_mm_per_s": -11.1, "quadrupole_coupling_mm_per_s": -4.86, "Vzz_1e21_V_per_m2": -3.87, "asymmetry": 0.34, "Vzz_axis": "at right angles to c"}, "Eu3": {"isomer_shift_mm_per_s": -11.2, "quadrupole_coupling_mm_per_s": 9.5, "Vzz_1e21_V_per_m2": 7.56, "asymmetry": 0.19, "Vzz_axis": "at right angles to c"}}, "mean_isomer_shift_mm_per_s": -11.0}, "structure": {"cell": {"a": 9.763, "c": 3.895}, "sites": [["Eu", "1a", 0, 0, 0], ["Eu", "3j", 0.4045, 0.1011, 0], ["Eu", "3k", 0.108, 0.7153, 0.5], ["H", "3j", 0.1234, 0.2749, 0], ["H", "3j", 0.4261, 0.3661, 0], ["H", "3k", 0.0511, 0.4377, 0.5], ["H", "3k", 0.2134, 0.1078, 0.5], ["Br", "1c", "1/3", "2/3", 0], ["Br", "1f", "2/3", "1/3", 0.5]], "relaxed_in": "r²SCAN", "starting_structure": "a guess, made by putting other elements into another crystal's structure, and relaxing or resizing it with learned potentials"}, "ground_state": {"method": "r²SCAN", "program": "dft", "energy_above_hull_meV_per_atom": 1, "magnetic_order": "ferromagnetic"}, "notes_on_the_results": {"notes": ["No hyperfine field is given, since in our tests at Eu and Gd its contact part was 3 to 8 times the whole measured field."]}, "run_times": {"this_property": ["r²SCAN single point with electric field gradients (21 atoms, 160 k-points, spin-polarised): 62 s on 16 vCPUs (Intel Xeon)."]}}